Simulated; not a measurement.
{"formula": "SrSiF", "space_group": "R-3m", "property": "lattice thermal conductivity", "of": {"temperature_K": 300}, "method": {"name": "the phonons' Boltzmann equation with three-phonon, four-phonon and isotope scattering, and wave-like tunnelling between branches, on forces from r²SCAN", "program": "The DFT code, phono3py 4.13 and FourPhonon 1.3, with our own scripts for the force constants", "known_error": "In our test of r²SCAN near 300 K on 44 crystals that are bonded in three dimensions, it lay typically 13% above single crystals' measured values and 50% above polycrystals', and one in ten was off by a factor of 2."}, "notes": ["The crystal is taken as perfectly ordered, and any mixing of its elements on one kind of site, as in a solid solution, would usually lower the conductivity, and greatly if their masses differ widely.", "The conductivity is a mean over directions, for the perfect lattice as it is at 0 K, whether or not that survives to this temperature.", "The force constants were fitted to the forces in 124 randomly displaced supercells, with Born charges found by perturbation theory with r²SCAN.", "The strongest bonds set the cubic forces' share, which says little of a loosely held atom.", "The carriers' medians are weighted by the heat that each mode carries, and that of the free path needn't be the product of the other two. These medians follow whichever modes still carry the heat, so more scattering can raise them.", "Branches are counted from the lowest at each wavevector.", "The phonons' mesh has 2,025 wavevectors, and a listed mode's share of the heat is that of all its equivalent wavevectors together. The modes nearest Γ also stand for the longer waves that the mesh misses, so their shares, and those of the lowest frequencies, depend on the mesh.", "Tunnelling between branches is in the conductivity, and is left out of the shares of the heat and of the medians.", "The grains' walls are taken to scatter every phonon. The values by axis within one grain include tunnelling.", "Wavevectors q are in the reciprocal axes of the conventional cell.", "The remaining notes are on the crystal's structure and ground state.", "The gap in r²SCAN is typically 20 to 30% too narrow, by our tests."], "values": {"conductivity_W_per_m_K": 8.3, "conductivity_by_axis_W_per_m_K": {"a": 9.7, "b": 9.7, "c": 5.5}, "isotopically_pure_conductivity_W_per_m_K": 8.4, "conductivity_in_100_nm_grains_W_per_m_K": 5.0, "conductivity_by_axis_within_one_100_nm_grain_W_per_m_K": {"a": 6.2, "b": 6.2, "c": 2.7}, "frequency_below_which_heat_is_carried_in_100_nm_grains_cm-1": {"50%": 92, "90%": 210}, "percent_of_heat_by_the_lowest_three_branches_in_100_nm_grains": 57, "lattice_thermal_diffusivity_mm2_per_s": 4.6, "isochoric_heat_capacity_MJ_per_m3_K": 1.81, "heat_carriers": {"median_free_path_nm": 39, "median_speed_km_per_s": 2.8, "median_lifetime_ps": 15, "percent_of_heat_capacity_that_carries_half_the_heat": 1.2}, "frequency_below_which_heat_is_carried_cm-1": {"50%": 62, "90%": 175}, "percent_of_heat_by_frequency_cm-1": {"0 to 25": 14, "25 to 50": 28, "50 to 75": 15, "75 to 100": 14, "100 to 125": 7, "125 to 150": 5, "150 to 175": 5, "175 to 200": 4, "200 to 225": 1, "225 to 250": 2, "over 250": 4}, "percent_of_heat_by_branch": {"1": 34, "2": 16, "3": 22, "4": 5, "5": 7, "6": 2, "7 to 18": 14}, "modes_that_carry_the_most_heat": [{"branch": 1, "at": "q = (1/15, 0, 0)", "equivalent_wavevectors": 6, "frequency_cm-1": 21, "speed_km_per_s": 3.0, "lifetime_ps": 220, "percent_of_heat": 5.1}, {"branch": 3, "at": "q = (1/15, 0, 1/3)", "equivalent_wavevectors": 6, "frequency_cm-1": 43, "speed_km_per_s": 5.4, "lifetime_ps": 77, "percent_of_heat": 4.6}, {"branch": 3, "at": "q = (1/15, 0, 0)", "equivalent_wavevectors": 6, "frequency_cm-1": 37, "speed_km_per_s": 5.5, "lifetime_ps": 52, "percent_of_heat": 4.0}, {"branch": 1, "at": "q = (0, 1/15, 1/3)", "equivalent_wavevectors": 6, "frequency_cm-1": 24, "speed_km_per_s": 2.9, "lifetime_ps": 170, "percent_of_heat": 2.9}, {"branch": 2, "at": "q = (1/15, 0, 0)", "equivalent_wavevectors": 6, "frequency_cm-1": 22, "speed_km_per_s": 3.3, "lifetime_ps": 92, "percent_of_heat": 2.6}, {"branch": 3, "at": "q = (0, 1/15, 1/3)", "equivalent_wavevectors": 6, "frequency_cm-1": 45, "speed_km_per_s": 5.6, "lifetime_ps": 31, "percent_of_heat": 2.0}, {"branch": 2, "at": "q = (0, 1/15, 1/3)", "equivalent_wavevectors": 6, "frequency_cm-1": 26, "speed_km_per_s": 3.3, "lifetime_ps": 76, "percent_of_heat": 1.7}, {"branch": 3, "at": "q = (0, 0, 1/3)", "equivalent_wavevectors": 2, "frequency_cm-1": 25, "speed_km_per_s": 6.0, "lifetime_ps": 88, "percent_of_heat": 1.6}], "heat_capacity_weighted_anharmonic_linewidth_percent_of_frequency": 1.3, "cubic_forces_at_classical_thermal_displacements_percent_of_harmonic": 19, "four_phonon_percent_of_heat_carrying_phonons_scattering": 6, "tunnelling_percent_of_conductivity": 1}, "structure": {"cell": {"a": 3.979, "c": 27.157}, "sites": [["Sr", "6c", 0, 0, 0.2303], ["Si", "6c", 0, 0, 0.3509], ["F", "6c", 0, 0, 0.136]], "relaxed_in": "r²SCAN", "starting_structure": "a calculated one from the Alexandria database"}, "ground_state": {"method": "r²SCAN", "program": "dft", "energy_above_hull_meV_per_atom": 56, "magnetic_order": "none"}, "notes_on_the_results": {"notes": ["The conductivity would be 7% higher without four-phonon scattering, and 3% lower in the relaxation-time approximation.", "Our own correction for the longest sound waves, which phono3py's mesh samples poorly, gives 12% of the conductivity.", "By the fitted force constants, the lowest optical mode at Γ is 88 cm⁻¹, moving the atoms mostly perpendicular to c, with 93% of its kinetic energy on Sr; and the lowest mode of the waves that double the cell, at q = (0, 0, 3/2), is 56 cm⁻¹, moving the atoms mostly perpendicular to c, with 84% of its kinetic energy on Sr and 16% on F. A mode can be low because its atoms are heavy, so these shares needn't show which atom is held most loosely.", "A separate calculation of its harmonic spectrum, by frozen waves, found no imaginary mode at its own wavevectors."]}, "run_times": {"this_property": ["Drawing of randomly displaced supercells: 1 s on 4 vCPUs (AMD EPYC).", "r²SCAN single point, 122 runs: from 10 s (18 atoms, 16 k-points) to 32 s (30 atoms, 12 k-points) on 4 vCPUs (Intel Xeon), summing to 40 min.", "r²SCAN single point, 6 runs: from 5 s (18 atoms, 48 k-points) to 24 s (30 atoms, 36 k-points) on 16 vCPUs, summing to 70 s.", "r²SCAN DFPT permittivity and Born charges with their ground state (6 atoms, 121 k-points, 800-point k-mesh for the density and further k-points of its own for the field's response): 2.0 min on 4 vCPUs (Intel Xeon).", "phono3py and FourPhonon, phonon Boltzmann transport with three-phonon scattering and randomly sampled four-phonon processes, after a fit of force constants to given forces (6 atoms, 2,025 three-phonon q-points): 3.1 min on 16 vCPUs (AMD EPYC).", "Together these used 3.9 vCPU-hours."]}}